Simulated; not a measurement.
{"formula": "EuSiN2", "space_group": "I-42d", "property": "refractive index and optical absorption", "method": {"name": "r²SCAN by independent particles, moved to HSE06's gap, without excitons, local fields, phonons or spin–orbit coupling", "program": "dft", "known_error": "We have no test on magnets, and in our tests on 54 other crystals with direct gaps over 1.2 eV, it missed the refractive index measured below the gap by 3% on average."}, "notes": ["The onsets share the error of HSE06's gap. In our tests on three rock-salt chalcogenides of divalent europium, HSE06's gap was 1 to 1.5 eV narrower than the measured one, and we have no test on its other compounds.", "Coordinates of k are in the reciprocal axes of the conventional cell.", "The remaining notes are on the crystal's structure and ground state.", "r²SCAN can make the volume of a compound of divalent Eu 5% too small.", "r²SCAN puts europium's filled 4f states too high, so the real gap may be much wider than r²SCAN's.", "r²SCAN can choose the wrong magnetic order, or give one to a crystal that really has none."], "caution": "Some of these results are doubtful; see the notes after them.", "values": {"refractive_index_at_long_wavelengths": 2.38, "electronic_permittivity": 5.65, "refractive_index_at_589_nm": 2.57, "refractive_index_at_589_nm_by_polarisation": {"across c": 2.62, "along c": 2.49}, "birefringence_at_long_wavelengths": 0.093, "birefringence_at_589_nm": 0.132, "abbe_number": 5.5, "onset_of_direct_absorption_at_1_per_μm_eV": 2.75, "onset_above_band_gap_eV": 0.16, "onset_of_direct_absorption_at_10_per_μm_eV": 2.82, "direct_absorption_at_589_nm_per_μm": 0, "efficiency_of_an_ideal_solar_cell_0.5_μm_thick_by_direct_absorption_percent": 7.3}, "structure": {"cell": {"a": 5.39, "c": 7.096}, "sites": [["Eu", "4a", 0, 0, 0], ["Si", "4b", 0, 0, 0.5], ["N", "8d", 0.3735, 0.25, 0.125]], "relaxed_in": "r²SCAN", "starting_structure": "a calculated one from the Open Quantum Materials Database"}, "ground_state": {"method": "r²SCAN", "program": "dft", "energy_above_hull_meV_per_atom": 41, "magnetic_order": "ferromagnetic"}, "notes_on_the_results": {"notes": ["Every transition is moved up by 1.85 eV, which makes the least direct gap 2.75 eV, as in HSE06. The band gap in HSE06 is 2.59 eV, and without phonons nothing is absorbed between the two.", "The transition across r²SCAN's least direct gap, at a point near k = (0.33, 0.33, 0.43), is weak: its Kane energy 2|p|²/m is 0.10 eV, as a mean over polarisations (0.16 across c and 0.00 along c). No transition at that point up to 3.0 eV higher has a mean Kane energy of 1 eV. But absorption is strong just above that gap, so the transition across the least direct gap doesn't describe the edge.", "The polarisations' onsets lie close together: their spread, from where one reaches 1 per μm to where all do, is 0.03 eV.", "Up to 10 eV, the mean ε₂, smoothed by 0.1 eV, has peaks of 7.0 at 3.1 eV, 2.6 at 3.8 eV and 6.6 at 8.9 eV.", "Sunlight (AM1.5G) offers 5.2 mA/cm² above the band gap of 2.59 eV, of which a film 500 nm thick on a mirror, with no reflection at its front, absorbs 3.5 by direct transitions. With only the radiative loss of a perfect absorber with that gap, a film's efficiency would be 7.3%. That is as uncertain as the absorption near the edge.", "The shift exceeds the gap that it corrects, so the strength of the absorption near the edge is uncertain. Where that absorption is strong, the index is uncertain too, even at long wavelengths. In a magnet one shift for all transitions is crude, and those within an ion's own shell, which colour many such crystals, are missing. r²SCAN misplaces the f levels of Eu, so the transitions from or to them are unreliable.", "The remaining notes are on the crystal's structure and ground state.", "Another structure of this formula, one built by analogy with a form of SrSiN₂, in space group P2_1/c, lies 34 meV per atom below the crystal."]}, "run_times": {"this_property": ["HSE06 single point with band energies (8 atoms, 75 k-points, bands at 11 k-points, spin-polarised): 39 s on 16 vCPUs (Intel Xeon).", "r²SCAN single point with independent-particle optics (8 atoms, 8×8×8 k-mesh, 86 bands, k·p interpolation between the k-points, spin-polarised): 99 s on 4 vCPUs (Intel Xeon).", "r²SCAN single point with independent-particle optics (8 atoms, 8×8×8 k-mesh, 1 k-point for the optics, 35 empty bands, spin-polarised): 67 s on 4 vCPUs (Intel Xeon).", "Together these used 21 vCPU-minutes."]}}